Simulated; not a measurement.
{"formula": "Bi2SeS2", "space_group": "Immm", "property": "effective masses", "method": {"name": "r²SCAN+rVV10 without spin–orbit coupling or phonons, as the bare bands' conductivity masses, averaged over each edge's carriers at 300 K", "program": "The DFT code and BoltzTraP2 26.3.1", "known_error": "In our tests on two lead chalcogenides, of whose gaps spin–orbit coupling takes much, masses without it were about four times the measured ones or more."}, "notes": ["A carrier's mass is the harmonic mean over directions.", "The distance to the next band is the least at one k-point, among the states within 0.1 eV of the edge.", "Coordinates of k are in the reciprocal axes of the conventional cell.", "The remaining notes are on the crystal's structure and ground state.", "The ground state's two gaps alone don't show whether spin–orbit coupling has inverted the bands.", "Without spin–orbit coupling, the gap in r²SCAN+rVV10 of a compound of Pb, Bi or Po can be far wider than the real one, as it is in PbTe and Bi₂Te₃.", "With spin–orbit coupling a gap in r²SCAN+rVV10 is usually too narrow, unless the bands are inverted, so it needn't be nearer the real one than the gap without."], "caution": "Some of these results are doubtful; see the notes after them.", "structure": {"cell": {"a": 4.084, "b": 5.56, "c": 12.974}, "sites": [["Bi", "4i", 0, 0, 0.1607], ["Se", "2b", 0, 0.5, 0.5], ["S", "4j", 0.5, 0, 0.3082]], "relaxed_in": "r²SCAN+rVV10", "starting_structure": "a calculated one from the Open Quantum Materials Database"}, "values": {"electron_mass_mₑ": 0.19, "electron_masses_by_direction_mₑ": {"along b": 0.15, "along a": 0.16, "along c": 0.34}, "electron_density_of_states_mass_mₑ": 0.71, "effective_density_of_conduction_states_at_300_K_per_cm3": 1.5e+19, "conduction_bottom_at": "zone-boundary point k = (0.5, 0.5, 0)", "distance_to_the_next_conduction_band_eV": 0.35, "hole_mass_mₑ": 0.31, "hole_masses_by_direction_mₑ": {"along b": 0.14, "along c": 0.78, "along a": 0.84}, "hole_density_of_states_mass_mₑ": 0.94, "effective_density_of_valence_states_at_300_K_per_cm3": 2.3e+19, "valence_top_at": "near k = (0.01, 0.58, 0.01)", "distance_to_the_next_valence_band_eV": 0.57}, "ground_state": {"method": "r²SCAN+rVV10", "program": "dft", "energy_above_hull_meV_per_atom": 81, "magnetic_order": "none"}, "notes_on_the_results": {"notes": ["Spin–orbit coupling, which is left out, takes much of HSE06's gap, so the real masses may be far from these, and even several times lighter.", "Spin–orbit coupling may invert these bands, which would make these masses false.", "The remaining notes are on the crystal's structure and ground state.", "The crystal's relaxation began in space group Pnnm with 10 atoms in the primitive cell, and ended within 0.03 Å of the higher symmetry of space group Immm.", "Another structure of this formula, one built by analogy with a form of Bi₂Te₂Se, in space group R-3m, lies 39 meV per atom below the crystal."]}, "run_times": {"this_property": ["r²SCAN+rVV10 single point with band energies, 2 runs (5 atoms, 64 k-points): 7 s (bands at 1 k-point) and 20 s (bands at 77 k-points) on 4 vCPUs (AMD EPYC).", "r²SCAN+rVV10 single point with band energies, 4 runs (5 atoms, 64 k-points): from 8 s (bands at 320 k-points) to 11 s (bands at 282 k-points) on 16 vCPUs (AMD EPYC), summing to 38 s.", "BoltzTraP2, band interpolation and Boltzmann transport (5 atoms, 3 bands, 576 irreducible k-points): 7 s on 4 vCPUs (AMD EPYC).", "Together these used 12 vCPU-minutes."]}}